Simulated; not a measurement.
{"material": "amorphous Bi₅₈Pb₂₁Te₂₁ oxide", "family": "optical oxide films and glasses", "design": {"base": "Bi", "second": "Te", "second_percent": 21, "third": "Pb", "third_percent": 21, "fourth": null, "fourth_percent": 0}, "nominal_atomic_percent": {"Bi": 23.2, "O": 60.0, "Pb": 8.4, "Te": 8.4}, "method": "One cell of this glass, which learned potentials quenched from the melt and DFT then relaxed. One cell's values scatter about the glass's. Springs kept the hot anions from pairing. So fast a quench leaves more disorder than a real glass has, and the composition may really crystallise or unmix. VASP then calculated the cells in r²SCAN+rVV10 at one k-point, without spin. A cell counts as relaxed if no force is over 0.15 eV/Å. A learned potential proposes how the ions follow a strain or a field, and directions in which it slides are pinned. That can leave one cell's modulus a fifth too high. The moduli are Voigt's averages, an upper bound. Neighbours are counted within 1.32 times the cation's usual distance to its three nearest anions, and their means are over the cations. The mean bond length averages each kind of bond's median. The formation energy is from the elements' crystals and molecules, whose runs had their own cutoff and k-meshes, with no correction. The electrons' responses are plain r²SCAN's. The spectrum is of independent electrons on a finer mesh, with the empty bands raised by HSE06's shift. Tauc's line is fitted where α is 30,000 to 200,000 per cm, and no gap is given where it ends well below the cells' lowest transitions. The index is at 633 nm, from ε∞ in a finite field, with that spectrum's dispersion.", "check_against_measurements": {"summary": "Against measurements on dense films and bulk glasses of oxides and oxynitrides, this method's mean error, and its root-mean-square error in a change, were: density 1% low and 5% (45 cases); Young's modulus 18% low and 21% (29 cases); index 1% high and 3% (34 cases); dielectric constant κ 3% low and 37% (76 cases); Tauc gap 13% low and 23% (31 cases, and 1 with no value). Over amorphous materials of all sorts, they were 1% high and 2% for 50 bond lengths, and 1% high and 13% for 53 coordination numbers. No formation energy or thermal conductivity was compared.", "properties": {"density": {"bar": "met", "least_change_taken_as_resolved": "12%"}, "Young's modulus": {"bar": "missed, with an error in a change of 21% (23% among films), against a bar of 11% and 64% for predicting no change", "least_change_taken_as_resolved": "26%"}, "refractive index": {"bar": "missed, with an error in a change of 4.1% among films, against a bar of 3.5% and 19% for predicting no change", "least_change_taken_as_resolved": "7%"}, "dielectric constant κ": {"bar": "missed, with an error in a change of 37% (45% among films), against a bar of 15% and 90% for predicting no change", "least_change_taken_as_resolved": "57%"}, "Tauc gap": {"bar": "missed, with an error in a change of 23%, against a bar of 9% and 39% for predicting no change", "least_change_taken_as_resolved": "26%"}, "mean bond length": {"bar": "missed, with an error in a change of 2.7% among films, against a bar of 2% and 22% for predicting no change", "least_change_taken_as_resolved": "4%"}, "mean coordination number": {"bar": "missed, with an error in a change of 13% (15% among films), against a bar of 10% and 69% for predicting no change", "least_change_taken_as_resolved": "17%"}}}, "atoms_in_the_cell": {"Bi": 24, "O": 60, "Pb": 8, "Te": 8}, "density_g_per_cm3": 7.654, "youngs_modulus_gpa": 33.624, "mean_coordination": 4.575, "mean_bond_length_angstrom": 2.253, "formation_energy_ev_per_atom": -1.222, "bulk_modulus_gpa": 25.92, "shear_modulus_gpa": 13.096, "failures": [], "structure_from_the_learned_potential": {"cubic_cell_side_angstrom": 12.638, "positions_angstrom": {"Bi": [[2.996, 3.347, 3.613], [5.911, 7.992, 0.53], [0.572, 6.06, 4.718], [3.667, 4.802, 0.523], [2.533, 0.074, 8.497], [9.818, 7.202, 12.136], [7.083, 3.81, 0.482], [5.03, 0.11, 5.309], [6.291, 11.388, 8.026], [9.771, 1.899, 1.873], [4.035, 6.773, 3.401], [7.706, 6.016, 8.878], [0.272, 10.038, 9.803], [12.139, 4.577, 0.99], [10.574, 8.95, 3.685], [11.59, 0.538, 8.869], [4.021, 10.61, 2.23], [6.252, 3.412, 5.024], [1.462, 2.209, 11.14], [10.598, 3.276, 10.781], [7.959, 0.899, 11.267], [0.529, 9.657, 6.148], [3.682, 9.142, 8.985], [8.447, 12.468, 4.872]], "O": [[8.856, 2.617, 12.104], [8.979, 6.993, 10.218], [7.502, 2.114, 9.006], [6.809, 1.178, 4.902], [0.744, 12.261, 9.77], [4.732, 10.179, 7.414], [10.165, 1.155, 10.395], [7.265, 11.683, 3.013], [11.922, 2.879, 12.406], [12.218, 8.677, 2.238], [2.688, 5.337, 2.354], [11.006, 3.629, 2.445], [12.396, 2.551, 9.593], [8.09, 6.71, 0.619], [11.931, 8.097, 5.25], [6.749, 11.383, 5.961], [9.794, 10.622, 2.124], [5.428, 6.648, 8.637], [9.725, 1.547, 4.039], [5.127, 0.526, 7.456], [11.748, 11.276, 6.463], [7.143, 8.188, 2.672], [4.157, 8.635, 1.675], [12.195, 10.766, 3.866], [0.249, 5.781, 6.768], [7.787, 7.808, 7.488], [3.613, 0.283, 11.25], [1.369, 0.712, 6.857], [8.502, 7.111, 4.816], [9.979, 7.192, 2.465], [8.894, 0.426, 7.153], [2.828, 2.788, 0.256], [5.261, 10.825, 0.181], [12.347, 6.421, 9.731], [6.541, 5.35, 10.641], [2.722, 11.237, 0.67], [2.405, 7.006, 4.914], [4.364, 4.781, 4.422], [5.062, 3.513, 1.536], [5.525, 3.879, 6.984], [1.507, 3.97, 4.921], [1.793, 10.075, 8.264], [11.539, 2.276, 6.26], [8.434, 12.601, 0.612], [1.438, 4.502, 11.159], [5.337, 6.182, 1.396], [8.344, 3.201, 6.356], [4.72, 7.488, 11.239], [10.982, 11.066, 9.419], [8.004, 2.966, 2.18], [6.243, 2.03, 12.132], [2.077, 10.044, 3.156], [10.542, 5.272, 12.433], [4.431, 2.186, 4.929], [2.588, 6.714, 9.626], [11.99, 8.941, 7.908], [4.84, 10.699, 10.086], [2.531, 9.944, 10.954], [5.775, 6.754, 5.588], [2.616, 2.099, 9.231]], "Pb": [[0.884, 3.098, 7.101], [12.439, 0.455, 5.184], [4.523, 1.396, 0.838], [10.306, 3.566, 4.882], [5.189, 2.545, 8.763], [11.189, 6.804, 7.712], [10.075, 10.286, 7.607], [4.038, 5.638, 6.68]], "Te": [[1.251, 5.38, 9.459], [8.177, 6.612, 2.675], [8.982, 2.198, 7.815], [4.716, 5.9, 10.254], [3.796, 11.135, 11.672], [7.121, 8.065, 5.734], [8.07, 10.943, 1.481], [0.452, 10.374, 2.251]]}}, "structure_relaxed_by_dft": {"cubic_cell_side_angstrom": 12.336, "positions_angstrom": {"Bi": [[2.946, 3.209, 3.584], [5.564, 7.786, 0.404], [0.538, 5.88, 4.425], [3.406, 4.73, 0.572], [2.611, 12.168, 8.391], [9.479, 7.321, 11.954], [6.886, 3.778, 0.472], [4.972, 0.027, 5.331], [6.345, 10.75, 7.949], [9.696, 1.92, 1.695], [3.915, 6.636, 3.461], [7.388, 6.433, 8.615], [0.282, 9.527, 9.652], [11.889, 4.718, 0.866], [10.239, 8.876, 3.568], [11.443, 0.42, 8.603], [3.81, 10.292, 2.348], [6.163, 3.356, 4.965], [1.403, 2.117, 10.827], [10.369, 3.405, 10.394], [7.903, 0.873, 10.911], [0.731, 9.182, 6.085], [3.739, 8.504, 8.996], [8.46, 12.191, 4.759]], "O": [[8.688, 2.628, 11.801], [8.266, 7.511, 10.214], [7.509, 2.097, 8.828], [6.719, 1.077, 4.7], [0.816, 11.986, 9.698], [4.61, 9.774, 7.367], [10.012, 1.156, 10.088], [7.65, 11.128, 2.895], [11.664, 2.963, 12.042], [11.984, 8.371, 2.309], [2.462, 5.25, 2.601], [10.923, 3.64, 2.366], [12.15, 2.562, 9.237], [7.779, 6.619, 0.708], [11.466, 7.86, 5.119], [6.748, 10.985, 5.861], [9.505, 9.553, 1.283], [5.378, 6.981, 8.456], [9.727, 1.483, 3.88], [5.183, 0.354, 7.439], [11.67, 10.856, 6.048], [6.712, 8.209, 2.491], [3.737, 8.372, 1.572], [11.496, 10.967, 2.952], [0.111, 5.539, 6.488], [7.323, 8.518, 7.173], [3.817, 0.144, 10.873], [1.548, 0.586, 6.71], [8.116, 7.616, 4.676], [9.622, 7.012, 2.576], [8.851, 0.394, 7.043], [2.74, 2.635, 0.271], [5.151, 10.498, 0.432], [11.493, 5.604, 9.306], [6.543, 5.079, 10.152], [2.696, 11.147, 0.723], [2.248, 6.983, 4.931], [4.256, 4.667, 4.47], [4.888, 3.449, 1.625], [5.563, 3.876, 6.97], [1.287, 3.764, 4.735], [1.687, 9.82, 8.085], [11.438, 2.053, 6.145], [8.625, 12.19, 0.489], [1.414, 4.489, 10.815], [5.133, 6.013, 1.456], [8.248, 3.068, 6.14], [4.301, 6.928, 10.961], [10.744, 10.695, 9.118], [7.911, 2.957, 2.149], [6.123, 1.955, 11.862], [1.75, 10.076, 3.103], [10.182, 5.29, 12.087], [4.349, 2.113, 5.063], [1.366, 7.253, 9.85], [11.752, 8.489, 7.736], [4.951, 9.968, 10.16], [2.476, 9.635, 10.827], [5.739, 6.618, 5.563], [2.676, 1.967, 9.024]], "Pb": [[1.071, 2.974, 7.025], [0.094, 0.373, 4.915], [4.458, 1.332, 0.893], [10.325, 3.463, 4.759], [5.15, 2.362, 8.66], [10.68, 6.544, 7.15], [9.921, 9.961, 7.247], [4.077, 5.574, 6.799]], "Te": [[1.032, 5.531, 9.241], [7.764, 6.648, 2.728], [8.957, 2.181, 7.626], [4.628, 5.172, 10.222], [3.788, 10.759, 11.495], [6.52, 8.342, 5.469], [7.933, 10.551, 1.145], [0.332, 10.069, 1.833]]}}, "run_times": ["melt and quench on the learned potential PET-MAD-S 1.6 (with VASP's single points, to correct its pressure), 6 runs (98 to 105 atoms): 7,610 to 16,845 s each on 4 vCPUs (AMD EPYC).", "r²SCAN+rVV10 relaxation in VASP, 6 runs (98 to 105 atoms): 617 to 7,024 s each on 16 vCPUs (AMD EPYC, Intel Xeon).", "r²SCAN response to a field in VASP, 3 runs (102 to 103 atoms): 2,374 to 7,371 s each on 16 vCPUs (AMD EPYC).", "r²SCAN+rVV10 force constants in VASP, 3 runs (102 to 103 atoms): 476 to 964 s each on 16 vCPUs (AMD EPYC).", "r²SCAN+rVV10 elastic constants in VASP, 6 runs (98 to 105 atoms): 1,061 to 1,623 s each on 16 vCPUs (AMD EPYC, Intel Xeon).", "HSE06 levels in VASP, 4 runs (102 to 105 atoms): 188 to 456 s each on 16 vCPUs (AMD EPYC).", "r²SCAN optical spectrum in VASP, 4 runs (102 to 105 atoms): 562 to 1,534 s each on 16 vCPUs (AMD EPYC, Intel Xeon).", "r²SCAN response to a field in VASP (again, by damped steps, as the Born charges had missed their sum rule), with no result: 7,190 s on 16 vCPUs (AMD EPYC).", "r²SCAN response to a field in VASP, with no result: 6,814 s on 16 vCPUs (AMD EPYC).", "r²SCAN response to a field in VASP (again, by damped steps, as the Born charges had missed their sum rule) (102 atoms): 4,709 s on 16 vCPUs (AMD EPYC)."]}